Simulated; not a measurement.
{"formula": "Rb2NbI5Cl", "space_group": "I4mm", "property": "magnetic ordering temperature, exchange couplings and magnons", "method": {"name": "r²SCAN+rVV10 fit to collinear orders' energies, with a classical Monte Carlo", "program": "The DFT code and UppASD 6.0.2", "known_error": "On insulators in our tests, it came within a quarter of the measured ordering temperature for 8 of 17, and was mostly too high."}, "notes": ["The couplings are from the energies of collinear orders, with the relaxed crystal held. 10 runs were made, in cells of up to 36 atoms. The k-meshes have 16 to 36 points.", "The Curie–Weiss temperature is much rougher than an ordering temperature, and can have the wrong sign where couplings compete.", "A coupling's neighbours are the number of such pairs that an atom of its first site has, on average.", "With the same couplings, quantum spins S would have mean-field and Curie–Weiss temperatures (S + 1)/S times as large as these classical ones.", "The values leave out spin–orbit coupling.", "The remaining notes are on the crystal's structure and ground state.", "Without a U, the gap in r²SCAN+rVV10 of a compound with moments on an open d shell can be several times too narrow.", "r²SCAN+rVV10 can choose the wrong magnetic order, or give one to a crystal that really has none."], "caution": "Some of these results are doubtful; see the notes after them.", "values": {"neel_temperature_K": 7.9, "mean_field_temperature_K": 19, "curie_weiss_temperature_K": -19, "model_keeps_the_order": true, "magnon_bandwidth_meV": 9.8, "mean_spins_with_what_they_induce_μB": {"Nb": 1.0}, "chief_couplings": [{"pair": "Nb–Nb", "distance_Å": 8.39, "neighbours": 4, "spins": "opposed", "J_meV": -1.22}]}, "structure": {"cell": {"a": 8.385, "c": 9.982}, "sites": [["Rb", "4b", 0, 0.5, 0], ["Nb", "2a", 0, 0, 0.2447], ["I", "2a", 0, 0, 0.5187], ["I", "8c", 0.2397, 0.2397, 0.2501], ["Cl", "2a", 0, 0, 0.0092]], "relaxed_in": "r²SCAN+rVV10", "starting_structure": "a calculated one from the Alexandria database"}, "ground_state": {"method": "r²SCAN+rVV10", "program": "dft", "energy_above_hull_meV_per_atom": 7, "magnetic_order": "antiferromagnetic"}, "notes_on_the_results": {"notes": ["They are fitted to E = −Σ J e·e over pairs of unit vectors, so a positive J favours parallel spins. There are 2 couplings, out to 8.4 Å, which take in those of longer bonds. Of the couplings, 1 is too small to tell from none, and taken as none. The fit misses the energies by 0.03 meV per spin, where those energies span 4.9 meV per spin.", "All of one atom's couplings add up to: Nb +4.90 meV. In such a sum each counts as positive where it favours this order. In the model, parallel spins lie 4.9 meV per spin above this order, with the structure held.", "In the model this order is stable against every small turn, so no spiral, canting or other order lies lower.", "In one direction its order has next to no stiffness, since its layers or chains are hardly coupled or since couplings cancel, and a lone layer or chain of such spins never quite orders. So the Monte Carlo's figure is only an estimate: the temperature at which the order spreads across the finite sample that was simulated, or across one of its layers. Whether and where the real crystal orders would depend on its anisotropy and on quantum fluctuations, which are left out.", "The magnons are from linear spin-wave theory without anisotropy, and long waves travel at 8.8 km/s in the fastest direction. The long waves' speed in the slowest direction couldn't be settled. But the long waves depend too much on distant couplings for that to be given as a value."]}, "run_times": {"this_property": ["r²SCAN+rVV10 single point, 10 runs (spin-polarised): from 9 s (18 atoms, 36 k-points) to 95 s (36 atoms, 16 k-points) on 16 vCPUs, summing to 6.2 min.", "UppASD, classical Heisenberg Monte Carlo temperature scan with the model's ground state and spin waves (2 spins and 4 couplings per cell, supercells of some thousands of spins): 22 s on 16 vCPUs (Intel Xeon).", "Together these used 1.7 vCPU-hours."]}}